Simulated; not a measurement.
{"formula": "Bi2O3(SeO4)", "space_group": "P1", "property": "orbital make-up of the electronic states", "method": {"name": "r²SCAN, with Löwdin's projections of the states", "program": "our DFT code", "known_error": "In our tests on 61 crystals, our DFT code and VASP agreed within 0.05 eV on a centre and 1 point on a share nine times in ten, but another choice of orbitals often changes a share by 10 to 60% of itself, and typically moves a centre by 0.1 eV, or by 0.3 for an early metal's d and 0.7 for a metal's p."}, "notes": ["Our DFT code projects the states on free atoms' orbitals, made orthogonal by Löwdin's method, and our own script averages over energy, so counts and shares are approximate.", "A shell's centre is the mean energy of the middle 80% of its filled states, over all its element's atoms, and its marks are the means around their 10% and 90% points. Its count includes its share of the bonds, so a formally empty shell has one too.", "What a shell has below the lowest energy that is counted, as in the 2s bands of N, O and F, is left out, so its count can be short.", "Energies are from the valence-band top, and states are counted down to −12 eV, or −17 for Bi 6s. A shell may have gaps between its marks, so its centre is a mean and needn't be a level. Weight in a distant band can pull a mark far out, and the centre too.", "The shares of the highest filled and the lowest empty state are means over any states that are degenerate with them. Those within 0.3 eV can differ, since a flatter band nearby can outweigh that state.", "The rest of the states lies in shells that aren't named, such as most elements' outer s, or in no orbital, as between the atoms.", "These states are calculated without spin–orbit coupling, which would split Bi 6p and Se 4p.", "The remaining notes are on the crystal's structure and ground state.", "Where the moments lie on non-metals, the gap in r²SCAN can be far narrower than a hybrid functional's.", "r²SCAN can choose the wrong magnetic order, or give one to a crystal that really has none."], "caution": "The crystal's structure or ground state is in some doubt; see the notes after the results.", "values": {"filled_shells": {"Bi 6s": {"electrons_per_atom": 1.6, "centre_eV": -8.05, "lower_mark_eV": -10.4, "upper_mark_eV": -1.2}, "Bi 6p": {"electrons_per_atom": 1.2, "centre_eV": -3.68, "lower_mark_eV": -6.7, "upper_mark_eV": -1.3}, "Se 4p": {"electrons_per_atom": 1.4, "centre_eV": -5.9, "lower_mark_eV": -6.9, "upper_mark_eV": -3.7}, "O 2p": {"electrons_per_atom": 4.8, "centre_eV": -2.63, "lower_mark_eV": -6.5, "upper_mark_eV": -0.8}}, "shares_within_0.3_eV_of_the_valence_band_top_percent": {"O 2p": 80, "Bi 6s": 12, "Bi 6p": 6, "the rest": 2}, "shares_within_0.3_eV_of_the_conduction_band_bottom_percent": {"O 2p": 73, "Bi 6s": 16, "Bi 6p": 6, "Se 4p": 1, "the rest": 5}, "shares_of_the_highest_filled_state_percent": {"O 2p": 77, "Bi 6s": 14, "Bi 6p": 7, "the rest": 2}, "shares_of_the_lowest_empty_state_percent": {"O 2p": 69, "Bi 6s": 17, "Bi 6p": 8, "Se 4p": 1, "the rest": 5}, "other_spins_edge_below_the_valence_band_top_eV": 0.01, "other_spins_edge_above_the_conduction_band_bottom_eV": 0.04, "top_and_bottom_have_opposite_spins": false}, "structure": {"cell": {"a": 5.902, "b": 8.002, "c": 12.654, "alpha": 89.99, "beta": 90, "gamma": 77.17}, "sites": [["Bi", "1a", 0, 0, 0], ["Bi", "1a", 0.0547, 0.2858, 0.2572], ["Bi", "1a", 0.1538, 0.6873, 0.7573], ["Bi", "1a", 0.2127, 0.9711, 0.4995], ["Bi", "1a", 0.5076, 0.9957, 0.735], ["Bi", "1a", 0.5641, 0.3025, 0.4725], ["Bi", "1a", 0.6445, 0.6706, 0.9725], ["Bi", "1a", 0.7015, 0.9767, 0.2348], ["Se", "1a", 0.3519, 0.3005, 0.9511], ["Se", "1a", 0.4114, 0.6257, 0.2307], ["Se", "1a", 0.7993, 0.3457, 0.7308], ["Se", "1a", 0.8584, 0.6722, 0.4507], ["O", "1a", 0.0338, 0.3225, 0.6574], ["O", "1a", 0.0804, 0.6677, 0.5286], ["O", "1a", 0.1312, 0.3017, 0.0293], ["O", "1a", 0.178, 0.6491, 0.1562], ["O", "1a", 0.2267, 0.9078, 0.6715], ["O", "1a", 0.2951, 0.1791, 0.8478], ["O", "1a", 0.3074, 0.1627, 0.3751], ["O", "1a", 0.3079, 0.8096, 0.0436], ["O", "1a", 0.35, 0.4949, 0.9076], ["O", "1a", 0.3598, 0.51, 0.3308], ["O", "1a", 0.418, 0.1702, 0.2008], ["O", "1a", 0.4195, 0.8202, 0.8491], ["O", "1a", 0.4439, 0.8166, 0.2801], ["O", "1a", 0.4594, 0.1013, 0.5802], ["O", "1a", 0.5615, 0.4323, 0.666], ["O", "1a", 0.6027, 0.2213, 0.0044], ["O", "1a", 0.6091, 0.752, 0.5052], ["O", "1a", 0.6496, 0.5386, 0.1664], ["O", "1a", 0.7533, 0.8698, 0.0804], ["O", "1a", 0.7676, 0.1535, 0.7789], ["O", "1a", 0.7882, 0.1529, 0.3489], ["O", "1a", 0.7898, 0.8003, 0.7007], ["O", "1a", 0.8475, 0.4609, 0.8318], ["O", "1a", 0.8553, 0.4798, 0.4055], ["O", "1a", 0.9009, 0.8105, 0.8749], ["O", "1a", 0.9082, 0.1681, 0.5385], ["O", "1a", 0.9155, 0.795, 0.3481], ["O", "1a", 0.9811, 0.0658, 0.1714]], "relaxed_in": "r²SCAN", "starting_structure": "a calculated one from the Materials Project"}, "ground_state": {"method": "r²SCAN", "program": "our DFT code", "energy_above_hull_meV_per_atom": 201, "magnetic_order": "ferrimagnetic", "kind_of_order_is_decided_in_this_method": false}, "notes_on_the_results": {"notes": ["The remaining notes are on the crystal's structure and ground state.", "The crystal's structure is within 0.1 Å of space group P2_1.", "The crystal's relaxation began in space group P2_1/c with 40 atoms in the primitive cell, and didn't keep that symmetry.", "Started from a learned potential's guess instead, DFT relaxes the crystal into another form, with space group P2_1/c and 14.99 Å³ per atom, which is 108 meV per atom lower.", "Another structure of this formula, one from the Materials Project in space group P2_1/c, lies 117 meV per atom below the crystal.", "The magnetic order is undecided, since a start with parallel spins from this structure ends lower.", "Against the structure on which the magnetic orders were first compared, the lowest one's relaxation shifts atoms by up to 0.54 Å.", "Relaxed from the crystal's structure, a start with parallel spins ends as low or lower, so the magnetic order is in doubt."]}, "run_times": {"this_property": ["Our DFT code, r²SCAN single point with density of states (40 atoms, 60 k-points, 350-point k-mesh for the density of states, spin-polarised): 14 min on 16 vCPUs (AMD EPYC)."]}}